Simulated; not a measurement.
{"formula": "Ba3As2", "space_group": "R-3c", "property": "effective masses", "method": {"name": "r²SCAN+rVV10 without spin–orbit coupling or phonons, as the bare bands' conductivity masses, averaged over each edge's carriers at 300 K", "program": "The DFT code and BoltzTraP2 26.3.1", "known_error": "In our tests against HSE06 with spin–orbit coupling, r²SCAN's mean masses were 8% off for the electrons of 12 semiconductors and 13% off for the holes of nine, which were mostly too light."}, "notes": ["A carrier's mass is the harmonic mean over directions.", "The distance to the next band is the least at one k-point, among the states within 0.1 eV of the edge.", "Coordinates of k are in the reciprocal axes of the conventional cell."], "caution": "The crystal's structure or ground state is in some doubt; see the notes after the results.", "structure": {"cell": {"a": 8.324, "c": 21.685}, "sites": [["Ba", "18e", 0.2932, 0, 0.25], ["As", "12c", 0, 0, 0.1445]], "relaxed_in": "r²SCAN+rVV10", "starting_structure": "a calculated one from the Alexandria database"}, "values": {"electron_mass_mₑ": 0.27, "electron_masses_by_direction_mₑ": {"in the ab plane": 0.33, "along c": 0.21}, "electron_density_of_states_mass_mₑ": 0.27, "effective_density_of_conduction_states_at_300_K_per_cm3": 3.5e+18, "conduction_bottom_at": "Γ", "distance_to_the_next_conduction_band_eV": 1.06, "hole_mass_mₑ": 1.9, "hole_masses_by_direction_mₑ": {"in the ab plane": 1.8, "along c": 2.0}, "hole_density_of_states_mass_mₑ": 6.0, "effective_density_of_valence_states_at_300_K_per_cm3": 3.7e+20, "valence_top_at": "zone-boundary point k = (0, 0.5, 1)", "distance_to_the_next_valence_band_eV": 0.0}, "ground_state": {"method": "r²SCAN+rVV10", "program": "dft", "energy_above_hull_meV_per_atom": 76, "magnetic_order": "none"}, "notes_on_the_results": {"notes": ["The remaining notes are on the crystal's structure and ground state.", "The crystal lies 76 meV per atom above another structure of this formula, one built by analogy with a form of Ba₃P₂, in space group I-42d.", "At its size, the gap in r²SCAN+rVV10 is typically 20 to 40% too narrow, by our tests, and can be under half the real one."]}, "run_times": {"this_property": ["r²SCAN+rVV10 single point with band energies (10 atoms, 3×3×3 k-mesh, bands at 19 k-points): 13 s on 4 vCPUs (AMD EPYC).", "r²SCAN+rVV10 single point with band energies, 5 runs (10 atoms, 3×3×3 k-mesh): from 11 s (bands at 125 k-points) to 25 s (bands at 320 k-points) on 16 vCPUs (AMD EPYC), summing to 82 s.", "BoltzTraP2, band interpolation and Boltzmann transport (10 atoms, 7 bands, 451 irreducible k-points): 8 s on 4 vCPUs (Intel Xeon).", "Together these used 23 vCPU-minutes."]}}